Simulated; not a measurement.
{"formula": "Y3Ir8Cu", "space_group": "R3m", "property": "electric field gradients and quadrupole couplings", "method": {"name": "r²SCAN", "program": "dft", "known_error": "These runs use's own PAW data, which differ from the ground state's."}, "notes": ["The gradients are for atoms at rest. Vzz is the tensor's principal value of largest size. A coupling is the size of eQVzz/h, for the isotope's tabulated quadrupole moment Q (Stone, IAEA, INDC(NDS)-0833, 2021). A site's number counts its element's sites in the structure's order.", "Spin–orbit coupling is left out, which can move the gradients at and beside Ir. In our tests it moved some heavy elements' by next to nothing, and Bi's in Bi₂Se₃ by over half."], "caution": "Some of these results are doubtful; see the notes after them.", "values": {"sites": {"Y1": {"Vzz_1e21_V_per_m2": 0.96, "asymmetry": 0.0}, "Y2": {"Vzz_1e21_V_per_m2": 0.21, "asymmetry": 0.0}, "Y3": {"Vzz_1e21_V_per_m2": 3.65, "asymmetry": 0.0}, "Ir1": {"Vzz_1e21_V_per_m2": -17.3, "asymmetry": 0.0, "Vzz_axis": "along c", "isotope": "191Ir", "quadrupole_coupling_size_MHz": 342, "highest_NQR_line_MHz": 171}, "Ir2": {"Vzz_1e21_V_per_m2": -19.0, "asymmetry": 0.0, "Vzz_axis": "along c", "isotope": "191Ir", "quadrupole_coupling_size_MHz": 374, "highest_NQR_line_MHz": 187}, "Ir3": {"Vzz_1e21_V_per_m2": -21.4, "asymmetry": 0.08, "Vzz_axis": "at 35° to its shortest bond (to Ir)", "isotope": "191Ir", "quadrupole_coupling_size_MHz": 423, "highest_NQR_line_MHz": 212}, "Ir4": {"Vzz_1e21_V_per_m2": -22.3, "asymmetry": 0.05, "Vzz_axis": "at 37° to its shortest bond (to Ir)", "isotope": "191Ir", "quadrupole_coupling_size_MHz": 441, "highest_NQR_line_MHz": 221}, "Cu": {"Vzz_1e21_V_per_m2": -0.24, "asymmetry": 0.0, "isotope": "63Cu", "quadrupole_coupling_size_MHz": 1.26, "highest_NQR_line_MHz": 0.632}}}, "structure": {"cell": {"a": 5.285, "c": 25.843}, "sites": [["Y", "3a", 0, 0, 0], ["Y", "3a", 0, 0, 0.1295], ["Y", "3a", 0, 0, 0.5146], ["Ir", "3a", 0, 0, 0.3164], ["Ir", "3a", 0, 0, 0.817], ["Ir", "9b", 0.1666, 0.8334, 0.4], ["Ir", "9b", 0.1666, 0.8334, 0.9012], ["Cu", "3a", 0, 0, 0.6448]], "relaxed_in": "r²SCAN", "starting_structure": "a calculated one from the Alexandria database"}, "ground_state": {"method": "r²SCAN", "program": "dft", "energy_above_hull_meV_per_atom": 75, "magnetic_order": "none"}, "notes_on_the_results": {"notes": ["By Löwdin's projections in the DFT code, Ir2's d orbitals hold 7.98 electrons, and dxy + dx²−y² − (dxz + dyz)/2 − dz² is +0.32, with z along the axis of Vzz; Ir3's d orbitals hold 7.99 electrons, and dxy + dx²−y² − (dxz + dyz)/2 − dz² is +0.28, with z along the axis of Vzz; Ir4's d orbitals hold 7.99 electrons, and dxy + dx²−y² − (dxz + dyz)/2 − dz² is +0.31, with z along the axis of Vzz. These counts move charge from anions to cations, so they compare only between sites with like neighbours, and to about 0.03 electron. A positive imbalance makes Vzz more positive, but uneven p orbitals, which aren't counted, often outweigh it.", "The gradient at Ir1, Ir2, Ir3 and Ir4 is less sure than the known error says.", "At Y1, Y2, Y3 and Cu, a coarser mesh of k-points may change the gradient by up to a quarter, or by 0.04 × 10²¹ V/m² where it is small."]}, "run_times": {"this_property": ["r²SCAN single point with electric field gradients (12 atoms, 864 k-points): 2.4 min on 4 vCPUs (Intel Xeon).", "r²SCAN single point with electric field gradients on a coarser k-mesh as a check (12 atoms, 500 k-points): 91 s on 4 vCPUs (Intel Xeon).", "r²SCAN single point (12 atoms, 500 k-points): 1.8 min on 4 vCPUs (Intel Xeon).", "Together these used 23 vCPU-minutes."]}}